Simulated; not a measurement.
{"formula": "Ni4ZnAl5", "space_group": "P4/mmm", "property": "orbital make-up of the electronic states", "method": {"name": "r²SCAN, with Löwdin's projections of the states", "program": "our DFT code", "known_error": "In our tests on 61 crystals, our DFT code and VASP agreed within 0.05 eV on a centre and 1 point on a share nine times in ten, but another choice of orbitals often changes a share by 10 to 60% of itself, and typically moves a centre by 0.1 eV, or by 0.3 for an early metal's d and 0.7 for a metal's p."}, "notes": ["Our DFT code projects the states on free atoms' orbitals, made orthogonal by Löwdin's method, and our own script averages over energy, so counts and shares are approximate.", "A shell's centre is the mean energy of the middle 80% of its filled states, over all its element's atoms, and its marks are the means around their 10% and 90% points. Its count includes its share of the bonds, so a formally empty shell has one too.", "In our tests against measurement (in arXiv:1505.05245 and arXiv:2007.11150), r²SCAN put the d states of Zn and Cd 1.6 to 3.2 eV too high.", "Energies are from the Fermi level, and states are counted down to −12 eV, or −17 for Zn 3d and Al 3p. A shell may have gaps between its marks, so its centre is a mean and needn't be a level. Weight in a distant band can pull a mark far out, and the centre too.", "Densities of states are of both spins, and are converged to about 5%, except beside narrow peaks and in dips. Those at the Fermi level are averaged over about 0.1 eV, so beside a steep edge they take in its tail.", "The rest of the states lies in shells that aren't named, such as most elements' outer s, or in no orbital, as between the atoms. Most metals' empty p shells aren't projected on, so their neighbours' counts and shares take in part of that weight."], "values": {"filled_shells": {"Ni 3d": {"electrons_per_atom": 9.0, "centre_eV": -2.52, "lower_mark_eV": -4.2, "upper_mark_eV": -1.2}, "Zn 3d": {"electrons_per_atom": 9.9, "centre_eV": -8.53, "lower_mark_eV": -9.0, "upper_mark_eV": -8.0}, "Al 3p": {"electrons_per_atom": 2.5, "centre_eV": -4.76, "lower_mark_eV": -8.9, "upper_mark_eV": -1.3}}, "states_at_the_fermi_level_per_eV_per_atom": 0.3, "mean_states_per_eV_per_atom_in_ranges_from_the_fermi_level": {"−1.5 to 0 eV": 0.43, "−0.3 to 0 eV": 0.32, "0 to 0.3 eV": 0.31, "0 to 1.5 eV": 0.3}, "shares_at_the_fermi_level_percent": {"Ni 3d": 46, "Al 3p": 33, "the rest": 21}, "states_at_the_fermi_level_per_eV_per_atom_of_its_element": {"Ni 3d": 0.34, "Zn 3d": 0.011, "Al 3p": 0.2}}, "structure": {"cell": {"a": 2.885, "c": 14.826}, "sites": [["Ni", "2g", 0, 0, 0.2094], ["Ni", "2g", 0, 0, 0.4042], ["Zn", "1a", 0, 0, 0], ["Al", "1d", 0.5, 0.5, 0.5], ["Al", "2h", 0.5, 0.5, 0.1191], ["Al", "2h", 0.5, 0.5, 0.309]], "relaxed_in": "r²SCAN", "starting_structure": "a calculated one from the Alexandria database"}, "ground_state": {"method": "r²SCAN", "program": "our DFT code", "energy_above_hull_meV_per_atom": 83, "magnetic_order": "none"}, "notes_on_the_results": {"notes": ["Within 1.5 eV of the Fermi level the density of states, per eV and atom and averaged over about 0.1 eV, is highest (0.70) at −0.65 eV. It stays above half of that from −1.33 to −0.23 eV. Within 1.5 eV of the Fermi level it is lowest (0.28) at +0.55 eV."]}, "run_times": {"this_property": ["Our DFT code, r²SCAN single point with density of states (10 atoms, 432 k-points, 2,645-point k-mesh for the density of states): 11 s on 16 vCPUs (AMD EPYC)."]}}